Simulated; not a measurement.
{"formula": "Ta4NbIr5", "space_group": "P4/mmm", "property": "Mössbauer parameters", "of": {"nucleus": "193Ir"}, "method": {"name": "r²SCAN", "program": "dft", "known_error": "These runs use's own PAW data, which differ from the ground state's."}, "notes": ["Spin–orbit coupling is left out, which can move the gradients at and beside Ta and Ir. In our tests it moved some heavy elements' by next to nothing, and Bi's in Bi₂Se₃ by over half."], "caution": "Some of these results are doubtful; see the notes after them.", "structure": {"cell": {"a": 2.868, "c": 19.256}, "sites": [["Ta", "2g", 0, 0, 0.2001], ["Ta", "2g", 0, 0, 0.4001], ["Nb", "1a", 0, 0, 0], ["Ir", "1d", 0.5, 0.5, 0.5], ["Ir", "2h", 0.5, 0.5, 0.1017], ["Ir", "2h", 0.5, 0.5, 0.3001]], "relaxed_in": "r²SCAN", "starting_structure": "a calculated one from the Alexandria database"}, "values": {"sites": {"Ir1": {"isomer_shift_mm_per_s": 0.92, "quadrupole_splitting_mm_per_s": -0.04}, "Ir2": {"isomer_shift_mm_per_s": 1.01, "quadrupole_splitting_mm_per_s": 0.6, "Vzz_1e21_V_per_m2": 3.92, "asymmetry": 0, "Vzz_axis": "along c"}, "Ir3": {"isomer_shift_mm_per_s": 0.91, "quadrupole_splitting_mm_per_s": 0.35, "Vzz_1e21_V_per_m2": 2.28, "asymmetry": 0, "Vzz_axis": "along c"}}, "mean_isomer_shift_mm_per_s": 0.95}, "ground_state": {"method": "r²SCAN", "program": "dft", "energy_above_hull_meV_per_atom": 8, "magnetic_order": "none"}, "notes_on_the_results": {"notes": ["The parameters are for atoms at rest. Velocities are for the γ ray of 73 keV. The splitting has the sign of eQVzz, for the ground level's tabulated quadrupole moment Q of +751 mb (Stone, IAEA, INDC(NDS)-0833, 2021). A site's number counts its element's sites in the structure's order.", "At Ir1, a coarser mesh of k-points changes the quadrupole splitting by 0.04 mm/s.", "So its gradient, in 10²¹ V/m², isn't given as a value: Vzz = −0.24 along c and η = 0.", "At Ir2, a coarser mesh of k-points changes the quadrupole splitting by 0.03 mm/s.", "At Ir3, a coarser mesh of k-points changes the quadrupole splitting by 0.04 mm/s.", "By Löwdin's projections in the DFT code, Ir1's d orbitals hold 7.91 electrons, and dxy + dx²−y² − (dxz + dyz)/2 − dz² is 0.00, with z along the axis of Vzz; Ir2's d orbitals hold 7.91 electrons, and dxy + dx²−y² − (dxz + dyz)/2 − dz² is 0.00, with z along the axis of Vzz; Ir3's d orbitals hold 7.92 electrons, and dxy + dx²−y² − (dxz + dyz)/2 − dz² is −0.01, with z along the axis of Vzz. These counts move charge from anions to cations, so they compare only between sites with like neighbours, and to about 0.03 electron. A positive imbalance makes Vzz more positive, but uneven p orbitals, which aren't counted, often outweigh it.", "The isomer shift is against Ir metal, from the density at the nucleus by a straight line that is fitted to the measured shifts of 7 sites. So few sites make the known error itself unsure, and five of them are complex ions, which we calculated in salts of our own choice."]}, "run_times": {"this_property": ["r²SCAN single point with electric field gradients (10 atoms, 2,352 k-points): 85 s on 4 vCPUs (Intel Xeon).", "r²SCAN single point with electric field gradients on a coarser k-mesh as a check (10 atoms, 1,156 k-points): 37 s on 4 vCPUs (Intel Xeon).", "r²SCAN single point (10 atoms, 576 k-points): 19 s on 4 vCPUs (AMD EPYC).", "Together these used 9.4 vCPU-minutes."]}}